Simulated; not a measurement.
{"formula": "Rb2Mg5As4", "space_group": "Cmcm", "property": "point defect", "of": {"defect": "O on As's site", "site": ["As", "8f", 0, 0.2726, 0.0964]}, "method": {"name": "HSE06 supercell at one k-point, with the atoms held where r²SCAN+rVV10 left them after a search in PBEsol, and corrected for its size", "program": "VASP 6.6.1, with our DFT code for the band gap and the permittivities, and pydefect 0.10.1 for the correction"}, "notes": ["Charges from +1 to −1 were calculated, in a supercell of 66 atoms whose images lie 12.2 Å apart. There, at one mean-value k-point, away from Γ, VASP relaxed twelve defect structures with PBEsol, and then, with r²SCAN+rVV10, the best at each charge that the defect held. A relaxation stops, often at its first step in the second functional, once it is predicted to gain under 4 meV more in the first or 8 meV in the second, and that gain is counted. One that runs out of steps may have up to 50 meV left. The size correction (after Kumagai and Oba) uses a static permittivity of 11.1 to 12.8 by axis. Of two sites it is on the one that is lowest at a charge of +1, by 0.26 eV in PBEsol. Its other charges were started only there, and on another site its levels may differ.", "Only the nearest neighbours are listed, so longer bonds may be left out.", "The remaining notes are on the crystal's structure and ground state.", "The gap in r²SCAN+rVV10 is typically 20 to 30% too narrow, by our tests."], "structure": {"cell": {"a": 12.218, "b": 7.332, "c": 12.309}, "sites": [["Rb", "8e", 0.2123, 0, 0], ["Mg", "4c", 0, 0.0061, 0.25], ["Mg", "8f", 0, 0.3588, 0.6093], ["Mg", "8g", 0.1441, 0.3741, 0.25], ["As", "8f", 0, 0.2726, 0.0964], ["As", "8g", 0.1567, 0.7452, 0.25]], "relaxed_in": "r²SCAN+rVV10", "starting_structure": "a guess, made by putting other elements into another crystal's structure, and relaxing or resizing it with learned potentials"}, "values": {"host_band_gap_eV": 2.1, "stable_charges": [1, 0, -1], "transition_levels": [{"charges": "+1/0", "above_valence_band_eV": 1.52, "below_conduction_band_eV": 0.58}, {"charges": "0/-1", "above_valence_band_eV": 1.97, "below_conduction_band_eV": 0.13}]}, "ground_state": {"method": "r²SCAN+rVV10", "program": "our DFT code", "energy_above_hull_meV_per_atom": 0, "magnetic_order": "none"}, "notes_on_the_results": {"notes": ["VASP then ran HSE06 on three of the defect's structures and on the perfect cell, with the atoms held. Those are the states that were stable in r²SCAN or might become so, and the hybrid hasn't tested any other charge. The valence-band top is the perfect cell's highest level, moved by r²SCAN's step from its k-point to the true top, and the gap of 2.1 eV is HSE06's by our DFT code.", "As the Fermi level rises through the gap, the defect's charge goes from +1 to 0, then −1. (+1/0) lies 1.52 eV above the valence-band top and 0.58 eV below the conduction-band bottom. (0/−1) lies 1.97 eV above the valence-band top and 0.13 eV below the conduction-band bottom.", "Counting from the valence-band top, the study from r²SCAN+rVV10's energies, in the same gap, has (+1/0) at 1.46 eV; (0/−1) at 2.02 eV.", "At a charge of +1, it has 4 Mg at 2.04 to 2.18 Å, where As had 5 Mg at 2.61 to 2.72 Å and 2 Rb at 3.48 Å (of which 2 Rb are now 4.13 Å away and 1 Mg is now 3.72 Å away), and lies 0.8 Å off the site. At a charge of 0, with one unpaired electron and 51% of the atoms' spin on one Mg, one O, one As and two Rb, it has 4 Mg at 2.00 to 2.14 Å, where As had 5 Mg at 2.61 to 2.72 Å and 2 Rb at 3.48 Å (of which 2 Rb are now 4.17 Å away and 1 Mg is now 3.61 Å away), and lies 0.9 Å off the site. At a charge of −1, it has 4 Mg at 1.96 to 2.09 Å, where As had 5 Mg at 2.61 to 2.72 Å and 2 Rb at 3.48 Å (of which 2 Rb are now 4.24 Å away and 1 Mg is now 3.56 Å away), and lies 1.0 Å off the site."], "on_the_method": {"known_error": "Twenty donors' levels were 0.13 eV from measured ones on average, but the eight deeper than 0.1 eV were 0.3 off and the worst 1.2."}}, "run_times": {"this_property": ["Our DFT code, r²SCAN single point (22 atoms, 16 k-points): 16 s on 4 vCPUs (Intel Xeon).", "Our DFT code, r²SCAN single point (22 atoms, 81 k-points): 9 s on 16 vCPUs (AMD EPYC).", "Our DFT code, r²SCAN single point with band energies, 2 runs (22 atoms, 16 k-points): 6 s (bands at 17 k-points) and 18 s (bands at 43 k-points) on 16 vCPUs.", "Our DFT code, r²SCAN single point with band energies, 2 runs (22 atoms): 28 s (16 k-points, bands at 8 k-points) and 37 s (32 k-points, bands at 4 k-points) on 4 vCPUs (Intel Xeon).", "Our DFT code, HSE06 single point with band energies (22 atoms, 24 k-points, bands at 1 k-point): 1.9 min on 32 vCPUs (Intel Xeon).", "Our DFT code, r²SCAN DFPT Γ-point phonons, permittivity and Born charges with their ground state (22 atoms, 32 k-points, further k-points of its own for the field's response): 2.5 min on 16 vCPUs (AMD EPYC).", "pydefect, finite-size charge corrections, 13 runs: 2 to 3 s each on 4 vCPUs, summing to 31 s.", "Its runs, timed or not, include those on the perfect crystal, and the semilocal search for the defect's structures."]}}